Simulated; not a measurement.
{"formula": "TiTe2", "space_group": "R-3m", "property": "electric field gradients and quadrupole couplings", "method": {"name": "r²SCAN+rVV10", "program": "dft", "known_error": "In our tests on 74 crystals, 83 quadrupole couplings of various elements lay typically 10% from the measured ones, and within 25% four times in five, though small ones can be far off."}, "notes": ["The gradients are for atoms at rest. Vzz is the tensor's principal value of largest size. A coupling is the size of eQVzz/h, for the isotope's tabulated quadrupole moment Q (Stone, IAEA, INDC(NDS)-0833, 2021).", "Spin–orbit coupling is left out, which can move the gradients at and beside Te. In our tests it moved some heavy elements' by next to nothing, and Bi's in Bi₂Se₃ by over half."], "caution": "Some of these results are doubtful; see the notes after them.", "values": {"sites": {"Ti": {"Vzz_1e21_V_per_m2": -2.85, "asymmetry": 0.0, "Vzz_axis": "along c", "isotope": "49Ti", "quadrupole_coupling_size_MHz": 17.0, "highest_NQR_line_MHz": 3.65}, "Te": {"Vzz_1e21_V_per_m2": -12.4, "asymmetry": 0.0}}}, "structure": {"cell": {"a": 3.765, "c": 22.284}, "sites": [["Ti", "3a", 0, 0, 0], ["Te", "6c", 0, 0, 0.4101]], "relaxed_in": "r²SCAN+rVV10", "starting_structure": "a guess, made by putting other elements into another crystal's structure, and relaxing or resizing it with learned potentials"}, "ground_state": {"method": "r²SCAN+rVV10", "program": "dft", "energy_above_hull_meV_per_atom": 39, "magnetic_order": "none"}, "notes_on_the_results": {"notes": ["At Te, a coarser mesh of k-points may change the gradient by up to a quarter, or by 0.04 × 10²¹ V/m² where it is small.", "The remaining notes are on the crystal's structure and ground state.", "The crystal's relaxation moved far from the starting structure.", "The crystal lies 39 meV per atom above another structure of this formula, in space group P-3m1."]}, "run_times": {"this_property": ["r²SCAN+rVV10 single point with electric field gradients, 2 runs (3 atoms): 9 s (5,324 k-points) and 14 s (10,800 k-points) on 16 vCPUs (AMD EPYC)."]}}